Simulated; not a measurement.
{"title": "Diffusion of La through OsAl, by Al vacancies", "series": ["Guests in OsAl, on the Al site", "La in intermetallic compounds, on a host atom's site"], "method": "Plane-wave PAW DFT in our DFT code, in a neutral periodic cell of the ideal crystal, of fixed size, at 0 K, with no zero-point energy or spin–orbit coupling. The learned potentials PET-MAD-S 1.6 and PET-OMat-S 1.0 proposed starting structures, and give none of the values. r²SCAN relaxed them with quicker settings: a 2×2×2 k-mesh, a smearing of 0.2 eV, coarser grids, larger cores for a host's late metals, and plane waves that fade out around 390 eV. r²SCAN's energies are single points at those structures, on a 5×5×5 mesh (interpolated from a coarser one) with that cutoff at 570 eV and a search for lower electronic and magnetic states, and are extrapolated from a smearing of 0.1 eV to none. PBEsol, RPBE and optB86b-vdW gave single points on the coarse mesh, with spin only where r²SCAN has moments and with those structures stretched to each one's own lattice, and take r²SCAN's correction for the mesh.", "search": "As the barrier was high, each potential led a search of its own. In the one that is kept, the potential found 12 forms and tried 60 paths between them. Over both, r²SCAN made 49 relaxations, screened the saddles that could matter by single points, and made 21 climbing-image elastic bands, from bent starts. No saddle's vibrations were calculated. The search allows one vacancy, within 5.4 Å of the guest, and at most one host atom on a wrong site, so it leaves out clusters of vacancies. This is diffusion through the perfect lattice, while in a real film grain boundaries are often much faster.", "definitions": "The migration barrier is the highest saddle of the lowest path found on which the guest can travel without end, over the defect's lowest form. The pair has to travel as a whole, so the vacancy must also get round the guest, or leave it and come back. A binding energy is positive where the two attract. The activation energies are the highest saddle over the lone guest on its site, with and without the cost of making the vacancy, and hold at low temperature while few guests are paired. But where a vacancy costs less than the binding energy, most guests on these sites are paired in equilibrium, so the one with equilibrium vacancies counts from the pair, and equals the migration barrier. Clusters aren't allowed for. A guest that prefers another sort of site has to pay that difference too. A removed host atom goes to a reservoir at either of two limits. Each is where the host meets that pure element (hexagonal close-packed Os; face-centred cubic Al) or, if that comes first, where the other element's vacancies cost nothing. Each method has its own limits, which are named as in r²SCAN. These are outer bounds, which ignore antisites, the host's other compounds and any that the guest would form. A relaxation volume is by how much the defect would swell a free crystal, and directions are on the conventional cell's three axes.", "known_errors": "Against measurements, the main method's activation energies with equilibrium vacancies, taken at a pure element's chemical potential or midway between the two and not at these records' narrower limits, were 51% off on average (2.25 eV, and at worst 101% too high, for Mo in MoSi₂) for 10 cases in TiC, ZrC, NbC, NiAl, MoSi₂, TiSi₂, CoSi₂ and TiN, and 9 were too high. That misses our mark for the values. The other functionals erred alike. The cell's size and the search's limits explain a part. The rest, which wasn't tested, is probably that real samples are off stoichiometry, and diffuse by clusters of defects or along boundaries. So diffusion in a real film may be many decades faster. The barrier wasn't checked apart from the other terms. In tests, a final mesh 1.6 times as dense moved 9 barriers by 0.01 eV on average (0.4% of their size, and 0.03 eV at most), and 21 vacancies' formation energies by 0.03 eV on average (1.4% of their size, and 0.13 eV at most). Cells of twice the size moved 14 barriers by 0.09 eV on average (3.0% of their size, and 0.39 eV at most), and 12 vacancies' formation energies by 0.07 eV on average (2.3% of their size, and 0.29 eV at most). VASP in our DFT code's place moved 7 barriers by 0.01 eV on average (0.3% of their size, and 0.02 eV at most), and 4 vacancies' formation energies by 0.01 eV on average (0.3% of their size, and 0.02 eV at most). The search can miss a lower path or form. Of 53 routes that a test searched again, twice as hard and with other potentials, 4 ended with a saddle or a resting form over 0.1 eV lower, and 2 with one that much higher, by up to 23% of the barrier. Binding energies are less sure in proportion. The denser mesh moved 7 of them by 0.03 eV on average (9% of their size, and 0.06 eV at most), and the larger cells moved 10 by 0.04 eV (10%, and 0.14 eV at most).", "doubts": ["Some of these results are doubtful; see the notes after them."], "host": {"name": "OsAl", "structure": "CsCl type", "space_group": "Pm-3m (221)", "r²SCAN lattice constants, Å": [2.998, 2.998, 2.998], "r²SCAN bulk modulus, GPa": 253, "supercell": "108 sites, at least 12.72 Å from their images", "formation energy, eV per atom": {"r²SCAN": -0.44, "PBEsol": -0.35, "RPBE": -0.36, "optB86b-vdW": -0.37}, "r²SCAN mean Bader charges, e": {"Os": -2.29, "Al": 2.29}, "r²SCAN chemical potentials, in eV from the pure elements'": {"Os-rich": {"Os": 0.0, "Al": -0.89}, "Al-rich": {"Os": -0.89, "Al": 0.0}}}, "values": {"migration barrier, eV": {"r²SCAN": 5.04, "PBEsol": 4.72, "RPBE": 4.46, "optB86b-vdW": 4.45}, "vacancy's formation energy, eV": {"against pure Al": {"r²SCAN": 3.09, "PBEsol": 3.01, "RPBE": 2.78, "optB86b-vdW": 2.98}, "Os-rich": {"r²SCAN": 2.2, "PBEsol": 2.31, "RPBE": 2.06, "optB86b-vdW": 2.25}, "Al-rich": {"r²SCAN": 3.09, "PBEsol": 3.01, "RPBE": 2.78, "optB86b-vdW": 2.98}}, "activation energy with equilibrium vacancies, eV": {"Os-rich": {"r²SCAN": 5.84, "PBEsol": 5.8, "RPBE": 5.2, "optB86b-vdW": 5.42}, "Al-rich": {"r²SCAN": 6.72, "PBEsol": 6.5, "RPBE": 5.93, "optB86b-vdW": 6.16}}, "the lone vacancy": "It rebuilds itself, which gains 1.41 eV in r²SCAN with the quicker settings. Empty or shared site: Os. An atom of Os stands on a site of Al.", "binding energy of the lowest pair, eV": {"r²SCAN": 1.4, "PBEsol": 1.23, "RPBE": 1.32, "optB86b-vdW": 1.27}, "activation energy at a fixed concentration of vacancies, eV": {"r²SCAN": 3.64, "PBEsol": 3.49, "RPBE": 3.15, "optB86b-vdW": 3.18}, "the path's highest hop that moves the guest": {"in which": "the guest moves 1.21 Å", "its top over the lowest pair, eV": {"r²SCAN": 2.63, "PBEsol": 2.58, "RPBE": 2.39, "optB86b-vdW": 2.4}}, "directions": "That barrier is for travel in all three dimensions.", "agreement": "r²SCAN, PBEsol, RPBE and optB86b-vdW put the migration barrier from 4.45 to 5.04 eV, a spread of 12% of r²SCAN's value."}, "rates": {"about": "Each is log₁₀ of a rate in s⁻¹, as ν exp(−E/kT) with that functional's energy. ν is 7.3 THz, the frequency in a sine-shaped well of the limiting hop's r²SCAN height, length and mass. That leaves out the entropy and the number of equivalent hops, which can add two or more decades, and an error of 0.1 eV is 0.75 decades at 400 °C.", "one pair's passages over the highest saddle": {"100 °C": {"r²SCAN": -55.2, "PBEsol": -50.9, "RPBE": -47.4, "optB86b-vdW": -47.2}, "400 °C": {"r²SCAN": -24.9, "PBEsol": -22.5, "RPBE": -20.6, "optB86b-vdW": -20.4}, "800 °C": {"r²SCAN": -10.8, "PBEsol": -9.3, "RPBE": -8.1, "optB86b-vdW": -8.0}}}, "the lowest form, in r²SCAN": {"form": "The guest is on a site of Al, 0.45 Å from its centre. Empty or shared site: Os (2.1 Å from the guest). An atom of Os (4.4 Å from the guest) stands on a site of Al.", "guest's nearest atoms' distances, Å": {"Os": [2.59, 2.59, 2.6, 2.81, 2.81, 2.81, 3.07], "Al": [2.95, 2.95, 2.95, 3.29, 3.29, 3.29]}, "guest's Bader charge, e": 0.87, "guest's Bader volume, Å³": 17.4, "guest's moment, μB": 0.0, "relaxation volume, Å³": 11.3, "atoms around the guest (x y z from it, Å)": "Os 1.28 1.85 1.29; Os -1.85 -1.28 1.29; Os 1.28 -1.28 -1.87; Os -1.77 1.77 1.28; Os 1.27 1.78 -1.78; Os -1.78 -1.27 -1.78; Al -0.34 -2.91 -0.33; Al 2.91 0.34 -0.33; Al -0.34 0.34 2.91; Os -1.77 1.77 -1.77; Al -0.29 0.29 -3.27; Al -0.28 3.27 -0.27; Al -3.27 0.28 -0.27"}, "the highest saddle, in r²SCAN": {"on a hop in which": "an atom of Al moves 3.08 Å", "that atom's nearest atoms' distances, Å": {"Os": [2.34, 2.34, 2.37, 2.37]}, "guest's nearest atoms' distances, Å": {"Os": [2.64, 2.64, 2.69, 2.69, 2.75, 2.75, 2.75, 2.75], "Al": [3.08, 3.09, 3.1, 3.1, 3.16, 3.25]}, "guest's Bader charge, e": 0.83, "guest's Bader volume, Å³": 15.7, "guest's moment, μB": 0.0, "relaxation volume, Å³": 14.7, "atoms around the guest (x y z from it, Å)": "Os -1.57 -1.44 -1.56; Os 1.57 -1.44 -1.56; Os 1.72 -1.27 1.63; Os -1.73 -1.27 1.63; Os -1.52 1.67 -1.56; Os 1.52 1.67 -1.56; Os 1.55 1.66 1.55; Os -1.55 1.66 1.55; Al 0.00 0.11 -3.07; Al 0.00 0.18 3.08; Al 3.10 0.17 -0.05; Al -3.10 0.18 -0.05; Al 0.00 3.16 0.01; Al 0.00 -2.90 1.47"}, "path": {"about": "Energies here are r²SCAN's with the quicker settings, over form A, which is the lowest with the final ones. These hops can be repeated without end, and each round advances the guest by 2.12 Å along [1 0 1] on average.", "forms": {"A": {"energy, eV": 0.0, "form": "The guest is on a site of Al, 0.45 Å from its centre. Empty or shared site: Os (2.1 Å from the guest). An atom of Os (4.4 Å from the guest) stands on a site of Al."}, "B": {"energy, eV": 0.11, "form": "The guest is on a site of Al, 0.41 Å from its centre. Empty or shared site: Os (2.2 Å from the guest). An atom of Os (3.7 Å from the guest) stands on a site of Al."}, "C": {"energy, eV": 2.54, "form": "The guest is on a site of Al, 0.05 Å from its centre. Empty site: Al (4.2 Å from the guest)."}, "D": {"energy, eV": 2.22, "form": "The guest is on a site of Al, 0.29 Å from its centre. Empty site: Al (2.7 Å from the guest)."}, "E": {"energy, eV": 2.43, "form": "The guest lies off the sites, 1.5 Å from the nearest. Empty sites: Al (1.5 Å from the guest), Al (1.5 Å from the guest)."}}, "hops": [{"from": "B", "to": "C", "in which": "an atom of Os moves 2.13 Å", "top, eV": 2.81}, {"from": "C", "to": "D", "in which": "an atom of Al moves 3.08 Å", "top, eV": 5.03}, {"from": "D", "to": "E", "in which": "the guest moves 1.21 Å", "top, eV": 2.63}, {"from": "E", "to": "D", "in which": "the guest moves 1.21 Å", "top, eV": 2.63}, {"from": "D", "to": "C", "in which": "an atom of Al moves 3.08 Å", "top, eV": 5.03}, {"from": "C", "to": "B", "in which": "an atom of Os moves 2.13 Å", "top, eV": 2.81}]}, "notes_on_the_results": {"doubts": ["A host atom's hop limits the path, and atoms can take wrong sites well under its top. Cycles with two host atoms on wrong sites weren't tried, so the barrier is an upper bound."]}, "run_times": ["r²SCAN relaxation of the perfect supercell, in our DFT code (108 atoms): 31 s on 16 vCPUs (AMD EPYC).", "r²SCAN single points at the full cutoff, on the fine mesh with a search for lower electronic states, and on the coarse mesh, in our DFT code, 6 runs (107 to 108 atoms): 37 to 50 s each on one H100.", "single points in PBEsol, RPBE, optB86b-vdW, in our DFT code, 4 runs (107 to 108 atoms): 10 to 23 s each on one H100.", "relaxations of a reference crystal or molecule in each functional, in our DFT code, 8 runs (1 to 4 atoms): 6 to 107 s each on 8 vCPUs (AMD EPYC, Intel Xeon).", "a search for forms and paths with the learned potential PET-MAD-S 1.6, which only proposes structures (107 atoms): 722 s on 8 vCPUs (AMD EPYC).", "a stretch of the search for the lowest path, which is many r²SCAN relaxations and elastic bands, in our DFT code, 2 runs (107 atoms): 191 to 215 s each on one H100.", "a search for forms and paths with the learned potential PET-OMat-S 1.0, which only proposes structures (107 atoms): 966 s on 8 vCPUs (Intel Xeon).", "a search for single sites' forms with the learned potential PET-MAD-S 1.6, which only proposes structures, 2 runs (107 to 108 atoms): 57 to 162 s each on 4 vCPUs (AMD EPYC, Intel Xeon).", "r²SCAN relaxations of one site, in our DFT code, 2 runs (107 to 108 atoms): 49 to 82 s each on 8 vCPUs (AMD EPYC, AMD EPYC 9755)."]}